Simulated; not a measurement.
{"formula": "C18H32CdN6O8", "space_group": "C2", "property": "point defect", "of": {"defect": "F on O's site", "site": ["O", "4c", 0.0747, 0.2885, 0.3106]}, "method": {"name": "HSE06 supercell at one k-point, with the atoms held where r²SCAN+rVV10 left them after a search in PBEsol, and corrected for its size", "program": "VASP 6.6.1, with our DFT code for the band gap and the permittivities, and pydefect 0.10.1 for the correction"}, "notes": ["Charges from +1 to −1 were calculated, in a supercell of 130 atoms whose images lie 10.5 Å apart. There, at one mean-value k-point, away from Γ, VASP relaxed 13 defect structures with PBEsol, and then, with r²SCAN+rVV10, the best at each charge that the defect held. A relaxation stops, often at its first step in the second functional, once it is predicted to gain under 4 meV more in the first or 8 meV in the second, and that gain is counted. One that runs out of steps may have up to 50 meV left. The size correction (after Kumagai and Oba) uses a static permittivity of 3.1 to 3.9 by axis. Of three sites it is on the one that is lowest at a charge of +1, by 0.08 and 0.70 eV in PBEsol. Its other charges were started only there, and on another site its levels may differ. Of the four sites that O has, only three were calculated.", "Only the nearest neighbours are listed, so longer bonds may be left out.", "The remaining notes are on the crystal's structure and ground state.", "The gap in r²SCAN+rVV10 is typically 20 to 30% too narrow, by our tests."], "caution": "Some of these results are doubtful; see the notes after them.", "values": {"host_band_gap_eV": 6.28, "stable_charges": [1, 0, -1], "transition_levels": [{"charges": "+1/0", "above_valence_band_eV": 3.51, "below_conduction_band_eV": 2.77}, {"charges": "0/-1", "above_valence_band_eV": 5.0, "below_conduction_band_eV": 1.28}]}, "structure": {"cell": {"a": 25.665, "b": 5.437, "c": 8.975, "beta": 107.25}, "sites": [["N", "4c", 0.045, 0, 0.9346], ["N", "4c", 0.1371, 0.5569, 0.5467], ["N", "4c", 0.154, 0.3014, 0.8255], ["H", "4c", 0.012, 0.1436, 0.6432], ["H", "4c", 0.0151, 0.8777, 0.8812], ["H", "4c", 0.0304, 0.8294, 0.6422], ["H", "4c", 0.0703, 0.0578, 0.5866], ["H", "4c", 0.0651, 0.9175, 0.0374], ["H", "4c", 0.0997, 0.854, 0.4088], ["H", "4c", 0.1123, 0.8956, 0.8612], ["H", "4c", 0.1278, 0.3761, 0.5488], ["H", "4c", 0.1485, 0.8117, 0.2111], ["H", "4c", 0.1674, 0.145, 0.7849], ["H", "4c", 0.1758, 0.6468, 0.9156], ["H", "4c", 0.1829, 0.5463, 0.307], ["H", "4c", 0.1952, 0.8384, 0.4007], ["H", "4c", 0.2334, 0.1347, 0.1544], ["H", "4c", 0.239, 0.9252, 0.0092], ["H", "4c", 0.2519, 0.3212, 0.7971], ["Cd", "2a", 0, 0.3339, 0], ["C", "4c", 0.0464, 0.0164, 0.6657], ["C", "4c", 0.0748, 0.5134, 0.2862], ["C", "4c", 0.0804, 0.0358, 0.8362], ["C", "4c", 0.1071, 0.2887, 0.8637], ["C", "4c", 0.1179, 0.6769, 0.3955], ["C", "4c", 0.1643, 0.7208, 0.3239], ["C", "4c", 0.1661, 0.6733, 0.6749], ["C", "4c", 0.1838, 0.5267, 0.8273], ["C", "4c", 0.2448, 0.4735, 0.8679], ["O", "4c", 0.0428, 0.6245, 0.1697], ["O", "4c", 0.0747, 0.2885, 0.3106], ["O", "4c", 0.0864, 0.4652, 0.9113], ["O", "4c", 0.1802, 0.8916, 0.6753]], "relaxed_in": "r²SCAN+rVV10", "starting_structure": "a measured one from the Crystallography Open Database"}, "ground_state": {"method": "r²SCAN+rVV10", "program": "our DFT code", "energy_above_hull_meV_per_atom": 110, "magnetic_order": "none"}, "notes_on_the_results": {"notes": ["VASP then ran HSE06 on three of the defect's structures and on the perfect cell, with the atoms held. Those are the states that were stable in r²SCAN or might become so, and the hybrid hasn't tested any other charge. The valence-band top is the perfect cell's highest level, moved by r²SCAN's step from its k-point to the true top, and the gap of 6.3 eV is HSE06's by our DFT code.", "As the Fermi level rises through the gap, the defect's charge goes from +1 to 0, then −1. (+1/0) lies 3.51 eV above the valence-band top and 2.77 eV below the conduction-band bottom. (0/−1) lies 5.00 eV above the valence-band top and 1.28 eV below the conduction-band bottom.", "Counting from the valence-band top, the study from r²SCAN+rVV10's energies, in the same gap, has (+1/0) at 3.29 eV; (0/−1) at 4.84 eV.", "At a charge of +1, it has 1 C at 1.37 Å, where O had 1 C at 1.24 Å, and lies 0.4 Å off the site. At a charge of 0, with one unpaired electron and 84% of the atoms' spin on one C and one O, it has 1 C at 1.48 Å, where O had 1 C at 1.24 Å, and lies 0.3 Å off the site. At a charge of −1, it has 3 H at 2.15 to 2.50 Å and 1 Cd at 2.21 Å, where O had 1 C at 1.24 Å (of which 1 C is now 2.64 Å away), and lies 0.8 Å off the site, and one C atom has moved 1.0 Å away from the defect's site.", "HSE06 often makes so wide a gap too narrow, by a few tenths of an eV or, in the widest, by over 2 eV, so levels may lie further from one edge or both than is given, and one just inside the true gap may be missed."], "on_the_method": {"known_error": "Twenty donors' levels were 0.13 eV from measured ones on average, but the eight deeper than 0.1 eV were 0.3 off and the worst 1.2."}}, "run_times": {"this_property": ["Our DFT code, r²SCAN single point, 2 runs (65 atoms): 12 s (15 k-points) and 27 s (80 k-points) on 16 vCPUs (AMD EPYC).", "Our DFT code, r²SCAN single point with band energies, 3 runs (65 atoms, 15 k-points): from 21 s (bands at 25 k-points) to 44 s (bands at 44 k-points) on 16 vCPUs (AMD EPYC), summing to 95 s.", "Our DFT code, HSE06 single point with band energies (65 atoms, 15 k-points, bands at 5 k-points): 6.6 min on 16 vCPUs (AMD EPYC).", "Our DFT code, r²SCAN single point with band energies (65 atoms, 36 k-points, bands at 4 k-points): 17 s on 16 vCPUs (AMD EPYC).", "Our DFT code, r²SCAN DFPT Γ-point phonons, permittivity and Born charges with their ground state (65 atoms, 15 k-points, further k-points of its own for the field's response): 3.5 min on 16 vCPUs (AMD EPYC).", "pydefect, finite-size charge corrections, 14 runs: 1 to 3 s each on 4 vCPUs, summing to 30 s.", "Its runs, timed or not, include those on the perfect crystal, and the semilocal search for the defect's structures."]}}